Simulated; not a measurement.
{"formula": "TbNiZn", "space_group": "P-62m", "property": "optical response and colour of a metal", "method": {"name": "r²SCAN", "program": "our DFT code", "known_error": "In our tests on 21 metals, its reflectance near 633 nm missed the measured one by 4 percentage points in the median, but by 19 to 28 in copper, TiN and AuAl₂, and in an earlier test by 38 in VN."}, "notes": ["The spectrum is that of independent particles, without local fields or spin–orbit coupling. The free electrons' damping isn't calculated, but taken as 0.1 eV. The transitions between bands are smeared by 0.1 eV, and their lifetimes, which would smooth peaks and dips, are left out.", "A reflectance is a flat surface's at normal incidence, and the colour is that of its mirror reflection in daylight. They and ε are means over polarisations. The film is free-standing and has that mean ε, and the sunlight is AM1.5G. The sphere is far smaller than the wavelength, and a value for a range is a mean over photon energy. The dip is the lowest clear local minimum from 390 to 750 nm, and its place is only rough.", "The 4f electrons of Tb are held in the core, so every transition from or to them is missing.", "The lowest plasmon is taken as the first energy at which ε₁ rises through zero with an ε₂ under 2, or under 5 if that zero is sharp. The strongest peak of energy loss can lie far higher. Over 8 eV ε₁ often grazes zero, so the plasmon can be many eV wide, and another zero could have counted. Its energy hasn't been tested against measurement.", "The remaining notes are on the crystal's structure and ground state.", "Tb is calculated as trivalent, with its 4f electrons held in the core, so their moment and levels are left out. Its PAW file is pslibrary's, regenerated with an added f projector that was set by agreement with VASP."], "structure": {"cell": {"a": 6.99, "c": 3.732}, "sites": [["Tb", "3f", 0.4108, 0, 0], ["Ni", "1a", 0, 0, 0], ["Ni", "2d", "1/3", "2/3", 0.5], ["Zn", "3g", 0.7608, 0, 0.5]], "relaxed_in": "r²SCAN", "starting_structure": "a calculated one from the Materials Project"}, "values": {"unscreened_plasma_energy_of_free_electrons_eV": 3.86, "least_unscreened_plasma_energy_over_polarisations_eV": 3.29, "polarisation_of_plasmon_and_onset": "along c", "lowest_plasmon_eV": 14.33, "interband_onset_eV": null, "reflectance_percent": {"450 nm": 57, "550 nm": 53, "633 nm": 57, "650 nm": 57}, "permittivity_at_633_nm": {"ε1": -3.8, "ε2": 18}, "dip_in_reflectance": {"wavelength_nm": 540, "reflectance_percent": 53}, "interband_ε2": {"0.5 eV": 106, "0.75 eV": 56, "1 eV": 37, "1.25 eV": 31, "1.5 eV": 20, "2 eV": 18, "3 eV": 12, "5 eV": 5.7}, "plasmonic_quality_−ε1/ε2_at_633_nm": 0.2, "colour_CIELAB": {"L*": 79, "a*": 2, "b*": -2, "C*": 3}, "sunlight_absorbed_by_an_opaque_piece_percent": 36, "daylight_through_a_10_nm_film_percent": 25, "width_of_hyperbolic_range_eV": 0.0, "absorption_of_a_small_sphere_in_water_um2_per_um3": {"400 to 700 nm": 16, "700 to 1350 nm": 5.3}, "mean_interband_ε2_from_800_to_2500_nm": 44}, "ground_state": {"method": "r²SCAN", "program": "our DFT code", "energy_above_hull_meV_per_atom": 4, "magnetic_order_without_4f_moments": "none"}, "notes_on_the_results": {"notes": ["The free electrons' plasma energy is 3.86 eV (3.3 across c and 4.8 along c). The plasmon is given for light polarised along c, where the crystal conducts best. With the transitions between bands, the lowest plasmon lies at 14.33 eV, where that polarisation's ε₁ rises through zero and ε₂, with the free electrons' part, is 0.63.", "For light polarised along c, the ε₂ of the transitions between bands is already over 1 at 0.3 eV, the lowest energy that is looked at, so no onset is given. A clear window, in which it stays under 1 just above the plasmon, is looked for only where the plasmon lies under 5 eV.", "The absorption of a small sphere of it in water has no strong, clear peak between 0.5 and 5 eV, but rises to 90 μm² per μm³ by 5 eV. The sphere's plasmon needs ε₁ near −3.5 and a small ε₂."]}, "run_times": {"this_property": ["Our DFT code, r²SCAN single point with independent-particle optics (9 atoms, 588 k-points, 77 empty bands): 69 min on 4 vCPUs (AMD EPYC)."]}}